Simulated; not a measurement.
{"formula": "Mg5ZnIn4", "space_group": "P4/mmm", "property": "orbital make-up of the electronic states", "method": {"name": "r²SCAN, with Löwdin's projections of the states", "program": "our DFT code", "known_error": "In our tests on 61 crystals, our DFT code and VASP agreed within 0.05 eV on a centre and 1 point on a share nine times in ten, but another choice of orbitals often changes a share by 10 to 60% of itself, and typically moves a centre by 0.1 eV, or by 0.3 for an early metal's d and 0.7 for a metal's p."}, "notes": ["Our DFT code projects the states on free atoms' orbitals, made orthogonal by Löwdin's method, and our own script averages over energy, so counts and shares are approximate.", "A shell's centre is the mean energy of the middle 80% of its filled states, over all its element's atoms, and its marks are the means around their 10% and 90% points. Its count includes its share of the bonds, so a formally empty shell has one too.", "In our tests against measurement (in arXiv:1505.05245 and arXiv:2007.11150), r²SCAN put the d states of Zn and Cd 1.6 to 3.2 eV too high.", "Energies are from the Fermi level, and states are counted down to −17 eV. A shell may have gaps between its marks, so its centre is a mean and needn't be a level. Weight in a distant band can pull a mark far out, and the centre too.", "Densities of states are of both spins, and are converged to about 5%, except beside narrow peaks and in dips. Those at the Fermi level are averaged over about 0.1 eV, so beside a steep edge they take in its tail.", "These states are calculated without spin–orbit coupling, which would split In 5p."], "caution": "Some of these results are doubtful; see the notes after them.", "structure": {"cell": {"a": 3.185, "c": 21.337}, "sites": [["Mg", "1a", 0, 0, 0], ["Mg", "2g", 0, 0, 0.208], ["Mg", "2g", 0, 0, 0.4181], ["Zn", "1d", 0.5, 0.5, 0.5], ["In", "2h", 0.5, 0.5, 0.104], ["In", "2h", 0.5, 0.5, 0.3118]], "relaxed_in": "r²SCAN", "starting_structure": "a calculated one from the Alexandria database"}, "values": {"filled_shells": {"Zn 3d": {"electrons_per_atom": 10.0, "centre_eV": -7.61, "lower_mark_eV": -7.8, "upper_mark_eV": -7.4}, "In 5s": {"electrons_per_atom": 1.4, "centre_eV": -5.45, "lower_mark_eV": -8.5, "upper_mark_eV": -1.4}, "In 5p": {"electrons_per_atom": 2.8, "centre_eV": -3.05, "lower_mark_eV": -6.8, "upper_mark_eV": -0.6}}, "states_at_the_fermi_level_per_eV_per_atom": 0.34, "mean_states_per_eV_per_atom_in_ranges_from_the_fermi_level": {"−1.5 to 0 eV": 0.36, "−0.3 to 0 eV": 0.35, "0 to 0.3 eV": 0.34, "0 to 1.5 eV": 0.36}, "shares_at_the_fermi_level_percent": {"In 5p": 47, "In 5s": 11, "the rest": 42}, "states_at_the_fermi_level_per_eV_per_atom_of_its_element": {"Zn 3d": 0.005, "In 5s": 0.095, "In 5p": 0.39}}, "ground_state": {"method": "r²SCAN", "program": "our DFT code", "energy_above_hull_meV_per_atom": 24, "magnetic_order": "none"}, "notes_on_the_results": {"notes": ["Within 1.5 eV of the Fermi level the density of states, per eV and atom and averaged over about 0.1 eV, is highest (0.40) at the upper end of that range. Within 1.5 eV of the Fermi level it is lowest (0.33) at −1.05 eV.", "The rest of the states lies in shells that aren't named, such as most elements' outer s, or in no orbital, as between the atoms. At the Fermi level it is so large that the named shells are a poor description. Most metals' empty p shells aren't projected on, so their neighbours' counts and shares take in part of that weight.", "The remaining notes are on the crystal's structure and ground state.", "The crystal's relaxation moved far from the starting structure."]}, "run_times": {"this_property": ["Our DFT code, r²SCAN single point with density of states (10 atoms, 363 k-points, 1,323-point k-mesh for the density of states): 11 s on 16 vCPUs (AMD EPYC)."]}}